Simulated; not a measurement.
{"formula": "Ni2Pt3Au", "space_group": "P4/mmm", "property": "orbital make-up of the electronic states", "method": {"name": "r²SCAN, with Löwdin's projections of the states", "program": "our DFT code", "known_error": "In our tests on 61 crystals, our DFT code and VASP agreed within 0.05 eV on a centre and 1 point on a share nine times in ten, but another choice of orbitals often changes a share by 10 to 60% of itself, and typically moves a centre by 0.1 eV, or by 0.3 for an early metal's d and 0.7 for a metal's p."}, "notes": ["Our DFT code projects the states on free atoms' orbitals, made orthogonal by Löwdin's method, and our own script averages over energy, so counts and shares are approximate.", "A shell's centre is the mean energy of the middle 80% of its filled states, over all its element's atoms, and its marks are the means around their 10% and 90% points. Its count includes its share of the bonds, so a formally empty shell has one too.", "Energies are from the Fermi level, and states are counted down to −12 eV. A shell may have gaps between its marks, so its centre is a mean and needn't be a level. Weight in a distant band can pull a mark far out, and the centre too.", "Densities of states are of both spins, and are converged to about 5%, except beside narrow peaks and in dips. Those at the Fermi level are averaged over about 0.1 eV, so beside a steep edge they take in its tail.", "The rest of the states lies in shells that aren't named, such as most elements' outer s, or in no orbital, as between the atoms. Most metals' empty p shells aren't projected on, so their neighbours' counts and shares take in part of that weight.", "These states are calculated without spin–orbit coupling, which would split Au 5d and Pt 5d.", "The remaining notes are on the crystal's structure and ground state.", "r²SCAN can give a metal moments that are too large, or that the real one lacks, and can choose the wrong order."], "values": {"filled_shells": {"Ni 3d": {"electrons_per_atom": 8.7, "centre_eV": -2.21, "lower_mark_eV": -4.5, "upper_mark_eV": -0.6}, "Pt 5d": {"electrons_per_atom": 9.0, "centre_eV": -3.36, "lower_mark_eV": -5.9, "upper_mark_eV": -0.9}, "Au 5d": {"electrons_per_atom": 9.7, "centre_eV": -4.42, "lower_mark_eV": -6.5, "upper_mark_eV": -1.9}}, "states_at_the_fermi_level_per_eV_per_atom": 0.86, "mean_states_per_eV_per_atom_in_ranges_from_the_fermi_level": {"−1.5 to 0 eV": 1.46, "−0.3 to 0 eV": 0.84, "0 to 0.3 eV": 0.8, "0 to 1.5 eV": 0.54}, "shares_at_the_fermi_level_percent": {"Ni 3d": 49, "Pt 5d": 36, "Au 5d": 4, "the rest": 12}, "states_at_the_fermi_level_per_eV_per_atom_of_its_element": {"Ni 3d": 1.25, "Pt 5d": 0.62, "Au 5d": 0.2}}, "structure": {"cell": {"a": 2.758, "c": 11.222}, "sites": [["Ni", "2g", 0, 0, 0.1566], ["Pt", "1c", 0.5, 0.5, 0], ["Pt", "2h", 0.5, 0.5, 0.3076], ["Au", "1b", 0, 0, 0.5]], "relaxed_in": "r²SCAN", "starting_structure": "a calculated one from the Alexandria database"}, "ground_state": {"method": "r²SCAN", "program": "our DFT code", "energy_above_hull_meV_per_atom": 34, "magnetic_order": "ferromagnetic"}, "notes_on_the_results": {"notes": ["Within 1.5 eV of the Fermi level the density of states, per eV and atom and averaged over about 0.1 eV, is highest (2.22) at −1.40 eV. Within 1.5 eV of the Fermi level it is lowest (0.22) at the upper end of that range."]}, "run_times": {"this_property": ["Our DFT code, r²SCAN single point with density of states (6 atoms, 676 k-points, 3,456-point k-mesh for the density of states, spin-polarised): 31 s on 16 vCPUs (AMD EPYC)."]}}